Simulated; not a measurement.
{"formula": "HgSbF6", "space_group": "P4_2/mcm", "property": "band gap", "method": {"name": "HSE06, without phonons or spin–orbit coupling", "program": "dft", "known_error": "We have no test on such magnets, and in our tests on 44 magnetic insulators of 3d metals HSE06 missed the measured gap by 0.7 eV on average."}, "notes": ["Whether the gap is direct is judged in the zone of the magnetic cell, which is twice as large as the crystal's primitive cell and folds its bands.", "HSE06 with spin–orbit coupling isn't set up here for magnets.", "Spin–orbit coupling, which is left out, may change this gap.", "The remaining notes are on the crystal's structure and ground state.", "r²SCAN can choose the wrong magnetic order, or give one to a crystal that really has none."], "caution": "The crystal's structure or ground state is in some doubt; see the notes after the results.", "values": {"band_gap_eV": 1.11, "gap_type": "indirect", "least_direct_gap_eV": 1.45, "band_gap_with_spin_orbit_eV": null, "sizes_of_the_largest_moments_within_atomic_spheres_μB": {"Hg": 0.31}}, "structure": {"cell": {"a": 5.178, "c": 9.677}, "sites": [["Hg", "2b", 0, 0, 0.25], ["Sb", "2c", 0.5, 0.5, 0], ["F", "4i", 0.2396, 0.2396, 0], ["F", "8o", 0.3156, 0.3156, 0.3619]], "relaxed_in": "r²SCAN", "starting_structure": "a calculated one, made by putting other elements into a structure from the Materials Project or the Crystallography Open Database and relaxing it with the learned potential PET-OMat"}, "ground_state": {"method": "r²SCAN", "program": "dft", "energy_above_hull_meV_per_atom": 87, "band_gap_eV": 0.39, "band_gap_with_spin_orbit_eV": 0.39, "magnetic_order": "antiferromagnetic"}, "notes_on_the_results": {"notes": ["The remaining notes are on the crystal's structure and ground state.", "In its magnetic order, a distortion strains the crystal by up to 0.3%, which is averaged out in the structure that is given."]}, "run_times": {"this_property": ["HSE06 single point with band energies (32 atoms, 16 k-points, bands at 5 k-points, spin-polarised): 62 s on 32 vCPUs (Intel Xeon)."]}}